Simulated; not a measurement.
{"formula": "K5AuO2Te", "space_group": "P4/mmm", "property": "lattice thermal conductivity", "of": {"temperature_K": 300}, "method": {"name": "the phonons' Boltzmann equation with three-phonon, four-phonon and isotope scattering, and wave-like tunnelling between branches, on forces from r²SCAN+rVV10", "program": "The DFT code, phono3py 4.13 and FourPhonon 1.3, with our own scripts for the force constants", "known_error": "In our test of r²SCAN near 300 K on 44 crystals that are bonded in three dimensions, it lay typically 13% above single crystals' measured values and 50% above polycrystals', and one in ten was off by a factor of 2."}, "notes": ["The crystal is taken as perfectly ordered, and any mixing of its elements on one kind of site, as in a solid solution, would usually lower the conductivity, and greatly if their masses differ widely.", "The conductivity is a mean over directions, for the perfect lattice as it is at 0 K, whether or not that survives to this temperature.", "The force constants were fitted to the forces in 86 randomly displaced supercells, with Born charges found by perturbation theory with r²SCAN.", "The strongest bonds set the cubic forces' share, which says little of a loosely held atom.", "The carriers' medians are weighted by the heat that each mode carries, and that of the free path needn't be the product of the other two. These medians follow whichever modes still carry the heat, so more scattering can raise them.", "Branches are counted from the lowest at each wavevector.", "The phonons' mesh has 1,183 wavevectors, and a listed mode's share of the heat is that of all its equivalent wavevectors together. The modes nearest Γ also stand for the longer waves that the mesh misses, so their shares, and those of the lowest frequencies, depend on the mesh. The four-phonon rates are sampled at random, so the lifetime and share of a mode that is scattered mostly that way can be far off.", "Tunnelling between branches is in the conductivity, and is left out of the shares of the heat and of the medians.", "An element's sites are numbered in the order in which the structure lists them.", "Wavevectors q are in the reciprocal axes of the conventional cell.", "The values leave out spin–orbit coupling.", "The remaining notes are on the crystal's structure and ground state.", "In our tests on compounds of Rh, Ir, Pd, Pt or Au with oxygen or a halogen, the gap in r²SCAN+rVV10 was typically 30 to 50% narrower than HSE06's, which may itself be too wide.", "With spin–orbit coupling a gap in r²SCAN+rVV10 is usually too narrow, so it needn't be nearer the real one than the gap without."], "structure": {"cell": {"a": 5.337, "c": 9.182}, "sites": [["K", "1a", 0, 0, 0], ["K", "4i", 0, 0.5, 0.2611], ["Au", "1b", 0, 0, 0.5], ["O", "2g", 0, 0, 0.2823], ["Te", "1c", 0.5, 0.5, 0]], "relaxed_in": "r²SCAN+rVV10", "starting_structure": "a calculated one from the Open Quantum Materials Database"}, "values": {"conductivity_W_per_m_K": 1.8, "conductivity_by_axis_W_per_m_K": {"a": 1.8, "b": 1.8, "c": 1.9}, "isotopically_pure_conductivity_W_per_m_K": 1.9, "conductivity_in_100_nm_grains_W_per_m_K": 1.4, "frequency_below_which_heat_is_carried_in_100_nm_grains_cm-1": {"50%": 49, "90%": 124}, "percent_of_heat_by_the_lowest_three_branches_in_100_nm_grains": 56, "lattice_thermal_diffusivity_mm2_per_s": 1.4, "isochoric_heat_capacity_MJ_per_m3_K": 1.33, "heat_carriers": {"median_free_path_nm": 14, "median_speed_km_per_s": 1.6, "median_lifetime_ps": 8.3, "percent_of_heat_capacity_that_carries_half_the_heat": 2.1}, "frequency_below_which_heat_is_carried_cm-1": {"50%": 39, "90%": 117}, "percent_of_heat_by_frequency_cm-1": {"0 to 20": 21, "20 to 40": 30, "40 to 60": 18, "60 to 80": 8, "80 to 100": 8, "100 to 120": 5, "120 to 140": 4, "140 to 160": 1, "over 160": 4}, "percent_of_heat_by_branch": {"1": 25, "2": 19, "3": 21, "4": 4, "5": 5, "6": 1, "7 to 27": 25}, "modes_that_carry_the_most_heat": [{"branch": 1, "at": "q = (1/13, 0, 0)", "equivalent_wavevectors": 4, "frequency_cm-1": 8, "speed_km_per_s": 1.6, "lifetime_ps": 220, "percent_of_heat": 3.2}, {"branch": 3, "at": "q = (1/13, 0, 1/7)", "equivalent_wavevectors": 8, "frequency_cm-1": 25, "speed_km_per_s": 3.6, "lifetime_ps": 25, "percent_of_heat": 3.1}, {"branch": 3, "at": "q = (1/13, 0, 0)", "equivalent_wavevectors": 4, "frequency_cm-1": 18, "speed_km_per_s": 3.6, "lifetime_ps": 44, "percent_of_heat": 3.1}, {"branch": 3, "at": "q = (1/13, 1/13, 1/7)", "equivalent_wavevectors": 8, "frequency_cm-1": 29, "speed_km_per_s": 3.3, "lifetime_ps": 20, "percent_of_heat": 1.9}, {"branch": 2, "at": "q = (1/13, 0, 1/7)", "equivalent_wavevectors": 8, "frequency_cm-1": 17, "speed_km_per_s": 2.3, "lifetime_ps": 31, "percent_of_heat": 1.6}, {"branch": 2, "at": "q = (0, 0, 1/7)", "equivalent_wavevectors": 2, "frequency_cm-1": 9, "speed_km_per_s": 1.6, "lifetime_ps": 200, "percent_of_heat": 1.6}, {"branch": 1, "at": "q = (0, 0, 1/7)", "equivalent_wavevectors": 2, "frequency_cm-1": 9, "speed_km_per_s": 1.6, "lifetime_ps": 200, "percent_of_heat": 1.6}, {"branch": 1, "at": "q = (1/13, 0, 1/7)", "equivalent_wavevectors": 8, "frequency_cm-1": 12, "speed_km_per_s": 1.7, "lifetime_ps": 52, "percent_of_heat": 1.5}], "heat_capacity_weighted_anharmonic_linewidth_percent_of_frequency": 3.0, "cubic_forces_at_classical_thermal_displacements_percent_of_harmonic": 26, "four_phonon_percent_of_heat_carrying_phonons_scattering": 16, "tunnelling_percent_of_conductivity": 7}, "ground_state": {"method": "r²SCAN+rVV10", "program": "dft", "energy_above_hull_meV_per_atom": 0, "magnetic_order": "none"}, "notes_on_the_results": {"notes": ["The conductivity would be 22% higher without four-phonon scattering, and 1% higher in the relaxation-time approximation.", "Our own correction for the longest sound waves, which phono3py's mesh samples poorly, gives 9% of the conductivity.", "The grains' walls are taken to scatter every phonon. The conductivity in grains includes 0.13 W/(m K) of tunnelling, which was calculated again with the walls' scattering added to the modes' widths.", "Tunnelling isn't calculated again for the mean values without four-phonon scattering and with one isotope of each element, but is held at 0.13 W/(m K).", "By the fitted force constants, the lowest optical mode at Γ is 61 cm⁻¹, moving the atoms mostly perpendicular to c, with 49% of its kinetic energy on Te and 42% on Au; and the lowest mode of the waves that double the cell, at Z, is 24 cm⁻¹, moving the atoms mostly perpendicular to c, with 49% of its kinetic energy on K (39% on K2 and 10% on K1) and 44% on Te. Under 40 cm⁻¹ the fit can be off by tens of cm⁻¹, and can hide a weak instability. A mode can be low because its atoms are heavy, so these shares needn't show which atom is held most loosely.", "A separate calculation of its harmonic spectrum, by frozen waves, found no imaginary mode at its own wavevectors."]}, "run_times": {"this_property": ["Drawing of randomly displaced supercells: 1 s on 4 vCPUs (AMD EPYC).", "r²SCAN+rVV10 single point, 88 runs: from 5 s (36 atoms, 6 k-points) to 34 s (36 atoms, 12 k-points) on 16 vCPUs, summing to 26 min.", "r²SCAN+rVV10 single point, 2 runs (27 atoms, 6 k-points): 17 s each on 4 vCPUs (Intel Xeon).", "r²SCAN DFPT permittivity and Born charges with their ground state (9 atoms, 75 k-points, further k-points of its own for the field's response): 21 s on 16 vCPUs (Intel Xeon).", "phono3py and FourPhonon, phonon Boltzmann transport with three-phonon scattering and randomly sampled four-phonon processes, after a fit of force constants to given forces (9 atoms, 1,183 three-phonon q-points): 2.5 min on 16 vCPUs (AMD EPYC).", "Together these used 7.8 vCPU-hours."]}}